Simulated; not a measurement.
{"formula": "C7H6Cl2N4", "space_group": "P2_1/c", "property": "point defect", "of": {"defect": "Se on Cl's site", "site": ["Cl", "4e", 0.3892, 0.1036, 0.7794]}, "method": {"name": "r²SCAN+rVV10 supercell at one k-point, searched from several starting structures in PBEsol, corrected for its size, and set against HSE06's band edges", "program": "VASP 6.6.1, with our DFT code for the band edges and the permittivity, and pydefect 0.10.1 for the correction", "known_error": "Twenty-four acceptors' levels were 0.26 eV from measured ones on average, and mostly too deep; formation energies were 0.5 eV off for Schottky and Frenkel pairs, nearly all in halides, and a like calculation of neutral oxygen vacancies was 0.8 eV off."}, "notes": ["Charges from +1 to −1 were calculated, in a supercell of 228 atoms whose images lie 10.0 Å apart. There, at one mean-value k-point, away from Γ, VASP relaxed eleven defect structures with PBEsol, and then, with r²SCAN+rVV10, the best at each charge that the defect held. A relaxation stops, often at its first step in the second functional, once it is predicted to gain under 4 meV more in the first or 8 meV in the second, and that gain is counted. One that runs out of steps may have up to 50 meV left. The size correction (after Kumagai and Oba) uses a static permittivity of 2.7 to 3.8 by axis. Of two sites it is on the one that is lowest at a charge of −1, by 0.36 eV in PBEsol. Its other charges were started only there, and on another site its levels may differ.", "The remaining notes are on the crystal's structure and ground state.", "In a crystal of molecules, the gap in r²SCAN+rVV10 was typically 35 to 45% narrower than by G₀W₀ in our tests."], "caution": "Some of these results are doubtful; see the notes after them.", "values": {"host_band_gap_eV": 3.65, "stable_charges": [1, 0, -1], "transition_levels": [{"charges": "+1/0", "above_valence_band_eV": 0.69, "below_conduction_band_eV": 2.96}, {"charges": "0/-1", "above_valence_band_eV": 2.35, "below_conduction_band_eV": 1.29}], "formation_energy_with_fermi_level_at_valence_band_top_eV": {"+1": 2.32, "0": 3.0, "-1": 5.36}, "formation_energy_with_fermi_level_in_mid_gap_eV": 3.0, "growth_for_these_energies": {"chemical_potentials_from_elements_at_0_K_eV": {"Se": -1.17, "Cl": -0.4}, "in_equilibrium_with": ["the phases into which the crystal would decompose, in its place", "elemental C", "solid C₂Cl₆ from the Materials Project", "solid NH₄Cl from the Materials Project", "solid (NH₄)₂SeCl₆ from our own calculations"]}, "unpaired_electrons": {"+1": 0, "0": 1, "-1": 0}, "capture_of_a_carrier": {"charge_before": -1, "captures": "hole", "zero_phonon_line_eV": 2.35, "relaxation_energy_eV": 0.22, "mean_phonon_energy_meV": 97, "huang_rhys_factor": null, "classical_barrier_to_nonradiative_capture_eV": 5.2, "emission_peak_if_radiative_eV": 2.13, "emission_width_at_300_K_eV": 0.35}}, "structure": {"cell": {"a": 4.127, "b": 10.005, "c": 21.21, "beta": 98.42}, "sites": [["C", "4e", 0.0611, 0.0022, 0.418], ["C", "4e", 0.0725, 0.0125, 0.9248], ["C", "4e", 0.1717, 0.0027, 0.1258], ["C", "4e", 0.1542, 0.1389, 0.4378], ["C", "4e", 0.1704, 0.1426, 0.9438], ["C", "4e", 0.2816, 0.1366, 0.1513], ["C", "4e", 0.3112, 0.6176, 0.6553], ["H", "4e", 0.1573, 0.2154, 0.1216], ["H", "4e", 0.1809, 0.5678, 0.9532], ["H", "4e", 0.2032, 0.0113, 0.5908], ["H", "4e", 0.1988, 0.5719, 0.4496], ["H", "4e", 0.2301, 0.1488, 0.2001], ["H", "4e", 0.5456, 0.1496, 0.1531], ["N", "4e", 0.0108, 0.2481, 0.9107], ["N", "4e", 0.2315, 0.74, 0.6387], ["N", "4e", 0.3879, 0.1742, 0.4842], ["N", "4e", 0.4001, 0.19, 0.9887], ["Cl", "4e", 0.2059, 0.5389, 0.8433], ["Cl", "4e", 0.3892, 0.1036, 0.7794]], "relaxed_in": "r²SCAN+rVV10", "starting_structure": "a measured one from the Crystallography Open Database"}, "ground_state": {"method": "r²SCAN+rVV10", "program": "our DFT code", "energy_above_hull_meV_per_atom": 360, "magnetic_order": "none"}, "notes_on_the_results": {"notes": ["Aligned by the mean electrostatic potential, HSE06's valence-band top lies 0.37 eV below r²SCAN+rVV10's, and its conduction-band bottom 0.39 eV above r²SCAN+rVV10's, whose gap is 2.89 eV with the supercell's settings. Unless it is said below, a deep level stays put while those edges move, so its depth changes by that edge's shift.", "At a charge of −1, it has 1 C at 1.87 Å, where Cl had 1 C at 1.72 Å. At a charge of 0, with one unpaired electron and 68% of the atoms' spin on one Se, it has 1 C at 1.88 Å, where Cl had 1 C at 1.72 Å. At a charge of +1, it has 1 C at 1.92 Å and 1 Cl at 2.20 Å, where Cl had 1 C at 1.72 Å, and one Cl atom has moved 1.2 Å towards the defect's site.", "By these energies the crystal can't form from Cl₂, H₂ and N₂ at 1000 K and 1 bar (−1.20 eV for Cl, −0.71 eV for H and −1.03 eV for N), so, of the growths that its competing phases allow, the one that needs the least of those gases is taken, whether or not it is the best. These energies put the crystal 354 meV per atom above its competing phases of other formulas, so it is taken as level with them, which narrows the chemical potentials' range or fixes them.", "At a charge of −1 the defect can capture a hole from the valence-band top, which frees 2.35 eV. The atoms then move, by 1.8 amu^½ Å in mass-weighted distance, and give 0.22 eV to phonons, so the emission peaks at 2.13 eV. Of that relaxation, 0.05 eV is the correction for the cell's size, mostly for the ions' polarisation beyond it. The motion and its forces are only those within the cell. By the forces that set off that motion, the phonons' mean energy is 97 meV, and so the Huang–Rhys factor is 2.3. That makes the band 0.34 eV wide at half its height in the cold, and 0.35 eV at 300 K. The two states' parabolas cross 5.2 eV up, which is the classical barrier to capture without light. Any error in HSE06's gap passes into these energies. Stiff modes rule the phonons' mean energy, and far softer ones the atoms' motion, so that Huang–Rhys factor can't be trusted. In our tests in GaN, this method's emission peaks were 0.15 to 0.9 eV too low.", "No growth is in equilibrium with so unstable a crystal. Its own atoms' chemical potentials are on average 0.35 eV higher than those that are used, and one element's may be many times that, which would shift the formation energies, but not the levels.", "Only the nearest neighbours are listed, so longer bonds may be left out. HSE06 often makes so wide a gap too narrow, by a few tenths of an eV or, in the widest, by over 2 eV, so levels may lie further from one edge or both than is given, and one just inside the true gap may be missed. The edges' error also passes into the formation energies of charged states, and of those with a shallow or localised carrier.", "The remaining notes are on the crystal's structure and ground state.", "Its volume ends 6% smaller than in the measured structure from which it began. The calculation leaves out thermal and zero-point expansion."]}, "run_times": {"this_property": ["Our DFT code, r²SCAN single point, 2 runs (76 atoms): 12 s (12 k-points) and 17 s (48 k-points) on 16 vCPUs (Intel Xeon).", "Our DFT code, r²SCAN single point with band energies, 4 runs (76 atoms): from 11 s (12 k-points, bands at 8 k-points) to 31 s (12 k-points, bands at 42 k-points) on 16 vCPUs (Intel Xeon), summing to 70 s.", "Our DFT code, HSE06 single point with band energies (76 atoms, 10 k-points, bands at 2 k-points): 4.5 min on 32 vCPUs (Intel Xeon).", "Our DFT code, r²SCAN DFPT Γ-point phonons, permittivity and Born charges with their ground state (76 atoms, 20 k-points, further k-points of its own for the field's response): 4.7 min on 16 vCPUs (Intel Xeon).", "pydefect, finite-size charge corrections, 11 runs: 3 to 5 s each on 4 vCPUs, summing to 39 s.", "Its runs, timed or not, include those on the perfect crystal, and any on an element, but not those behind its hull of competing phases."]}}